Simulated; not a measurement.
{"formula": "Co2V3W(PO4)6", "space_group": "P1", "property": "magnetic ground state among collinear orders", "method": {"name": "r²SCAN+U (U = 2.3 eV on Co, 1 eV on V and 3 eV on W)", "program": "dft", "known_error": "On oxides and halides with a U in our tests, it told rightly whether a magnet has a net moment or is an antiferromagnet in 158 of 184, missed measured ordered moments by 0.3 μB on average, and gave an order to 10 of 11 that really have none. Its competing phases and elements may have used any of our builds. Put on one zero, their energies agreed within 0.13 meV per atom in nine of ten, but about one magnetic run in fifty ended in another state."}, "notes": ["The moments are spins alone, and a site's is that within a sphere whose radius is about 0.4 of its atom's shortest bond. That holds only a third to three quarters of a 4d or 5d ion's spin.", "A label such as Co1 counts that element's sites, in the structure's order.", "The values with spin–orbit coupling rest on a further run, with no atom moved and the spins started along c. All the others leave it out.", "The gap in r²SCAN+U may be too narrow, but a U on Mo or W can also open a gap in a crystal that is really a metal.", "The magnetic orders were compared without spin–orbit coupling, which is strong on W, and can change which is lowest.", "With a U, an order of the d orbitals can distort a crystal far more than it really does."], "caution": "Some of these results are doubtful; see the notes after them.", "structure": {"cell": {"a": 8.423, "b": 8.502, "c": 8.523, "alpha": 60.55, "beta": 61.02, "gamma": 61}, "sites": [["Co", "1a", 0, 0, 0], ["Co", "1a", 0.4985, 0.5002, 0.4971], ["V", "1a", 0.1411, 0.1407, 0.1368], ["V", "1a", 0.3537, 0.359, 0.3565], ["V", "1a", 0.6406, 0.6386, 0.6378], ["W", "1a", 0.8532, 0.8562, 0.8533], ["P", "1a", 0.0434, 0.4521, 0.7448], ["P", "1a", 0.2515, 0.9564, 0.5345], ["P", "1a", 0.4482, 0.7448, 0.0422], ["P", "1a", 0.5366, 0.2522, 0.9538], ["P", "1a", 0.7443, 0.0448, 0.4484], ["P", "1a", 0.9532, 0.5371, 0.2493], ["O", "1a", 0.0533, 0.2588, 0.9077], ["O", "1a", 0.0858, 0.9337, 0.7355], ["O", "1a", 0.1099, 0.5082, 0.3096], ["O", "1a", 0.1811, 0.996, 0.3826], ["O", "1a", 0.2402, 0.4455, 0.5907], ["O", "1a", 0.2537, 0.9053, 0.0557], ["O", "1a", 0.3061, 0.1148, 0.5076], ["O", "1a", 0.3867, 0.1781, 0.99], ["O", "1a", 0.4078, 0.7592, 0.5563], ["O", "1a", 0.4426, 0.5883, 0.2385], ["O", "1a", 0.4997, 0.6782, 0.8862], ["O", "1a", 0.5057, 0.3054, 0.1122], ["O", "1a", 0.556, 0.4094, 0.7559], ["O", "1a", 0.5872, 0.2396, 0.4417], ["O", "1a", 0.6089, 0.8188, 0.9993], ["O", "1a", 0.6787, 0.8866, 0.4966], ["O", "1a", 0.7401, 0.0879, 0.9309], ["O", "1a", 0.7541, 0.5588, 0.4031], ["O", "1a", 0.8165, 0.0006, 0.6092], ["O", "1a", 0.8878, 0.4991, 0.6745], ["O", "1a", 0.907, 0.0582, 0.2566], ["O", "1a", 0.9348, 0.74, 0.0834], ["O", "1a", 0.9954, 0.3876, 0.177], ["O", "1a", 0.9965, 0.6125, 0.8167]], "relaxed_in": "r²SCAN+U (U = 2.3 eV on Co, 1 eV on V and 3 eV on W)", "starting_structure": "a calculated one from the Materials Project"}, "values": {"magnetic_order": "ferrimagnetic", "kind_of_order_is_decided_in_this_method": false, "net_moment_μB_per_formula_unit": 1.0, "magnetisation_T": 0.026, "site_moments_μB": {"Co1": -2.67, "Co2": 2.68, "V1": -1.5, "V2": 1.52, "V3": 1.5, "W": -0.45}, "with_spin_orbit": {"sizes_of_spin_moments_μB": {"Co": 2.67, "V": 1.51, "W": 0.43}, "net_spin_moment_μB_per_formula_unit": 1.04}, "without_it_on_the_same_k_points": {"sizes_of_spin_moments_μB": {"Co": 2.68, "V": 1.51, "W": 0.45}, "net_spin_moment_μB_per_formula_unit": 1.0}, "list_of_orders": [{"order": "the ground state's order (spins opposed in none of the Co1–V1 pairs at 2.88 Å, none of the Co2–V3 pairs at 2.90 Å, all of the V3–W pairs at 4.45 Å, all of the V1–V2 pairs at 4.48 Å and all of the Co2–W pairs at 4.97 Å)", "energy_meV_per_magnetic_atom": -3.4}, {"order": "spins opposed in none of the Co1–V1 pairs at 2.88 Å, none of the Co2–V3 pairs at 2.90 Å, all of the V3–W pairs at 4.45 Å, none of the V1–V2 pairs at 4.48 Å and half of the Co2–W pairs at 4.97 Å", "energy_meV_per_magnetic_atom": -3.1}, {"order": "spins opposed in none of the Co1–V1 pairs at 2.88 Å, all of the Co2–V3 pairs at 2.90 Å, all of the V3–W pairs at 4.45 Å, all of the V1–V2 pairs at 4.48 Å and half of the Co2–W pairs at 4.97 Å", "energy_meV_per_magnetic_atom": -2.9}, {"order": "spins opposed in all of the Co1–V1 pairs at 2.88 Å, none of the Co2–V3 pairs at 2.90 Å, all of the V3–W pairs at 4.45 Å, none of the V1–V2 pairs at 4.48 Å and all of the Co2–W pairs at 4.97 Å", "energy_meV_per_magnetic_atom": -2.1}, {"order": "Co and W opposed to V (spins opposed in all of the Co1–V1 pairs at 2.88 Å, all of the Co2–V3 pairs at 2.90 Å, all of the V3–W pairs at 4.45 Å, none of the V1–V2 pairs at 4.48 Å and none of the Co2–W pairs at 4.97 Å)", "energy_meV_per_magnetic_atom": -1.3}, {"order": "parallel spins", "energy_meV_per_magnetic_atom": 0}, {"order": "Co and V opposed to W (spins opposed in none of the Co1–V1 pairs at 2.88 Å, none of the Co2–V3 pairs at 2.90 Å, all of the V3–W pairs at 4.45 Å, none of the V1–V2 pairs at 4.48 Å and all of the Co2–W pairs at 4.97 Å)", "energy_meV_per_magnetic_atom": 0.2}, {"order": "Co opposed to V and W (spins opposed in all of the Co1–V1 pairs at 2.88 Å, all of the Co2–V3 pairs at 2.90 Å, none of the V3–W pairs at 4.45 Å, none of the V1–V2 pairs at 4.48 Å and all of the Co2–W pairs at 4.97 Å)", "energy_meV_per_magnetic_atom": 3.6}]}, "ground_state": {"method": "r²SCAN+U", "program": "dft", "energy_above_hull_meV_per_atom": 28}, "notes_on_the_results": {"notes": ["By their coarse meshes of k-points, the list's energies can be several meV off.", "The crystal's relaxation began in space group R3 with 36 atoms in the primitive cell, and didn't keep that symmetry.", "The magnetic order is undecided, since the lowest states are too close to rank with confidence. One of them has opposed spins and no net moment, and the values are for another. Spins are parallel out to 3.01 Å, and opposed in all of the V3–W pairs at 4.44 Å and in all of the V1–V2 pairs at 4.48 Å.", "This is the lowest state found from 85 collinear starts. The list's distances and energies, per Co or V or W atom, are from rougher runs with fewer k-points, on the structure relaxed from parallel spins. With the two compared states relaxed and with the full k-points, this state lies 3.4 meV per Co or V or W atom below parallel spins. The list leaves out further states, from −2.6 up.", "The electrons with a U may settle in several states, and this is the lowest that a search found in this cell. The orbitals with a U have less symmetry than the starting structure, and the atoms were free to follow. A run that starts from free atoms' orbitals, with high parallel spins, ends instead in a metal. That lies 76 meV per atom above the lowest state that a search of the orbitals finds, with both on a starting guess that a learned potential had relaxed and DFT hadn't.", "The ground state's band edges weren't searched for again with spin–orbit coupling, so its gap with that may be too wide."]}}